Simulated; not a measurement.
{"formula": "Sr2CoPdN", "space_group": "P4/mmm", "property": "magnetic moments under pressure", "method": {"name": "r²SCAN, from cells of slightly less and more volume with the shape and atoms relaxed, at 0 K", "program": "dft", "known_error": "In our tests of r²SCAN on three strongly magnetic metals, the net moment's fall with pressure was within 12% of the measured one in two of them, but three times too small in YFe₂, and in 29 crystals whose d ln m/d ln V was 1 or more, another meta-GGA found no magnetic order in half, and typically differed by a factor of two in the rest."}, "notes": ["The remaining notes are on the crystal's structure and ground state.", "r²SCAN can give a metal moments that are too large, or that the real one lacks, and can choose the wrong order."], "caution": "The crystal's structure or ground state is in some doubt; see the notes after the results.", "structure": {"cell": {"a": 5.36, "c": 3.562}, "sites": [["Sr", "2e", 0, 0.5, 0.5], ["Co", "1a", 0, 0, 0], ["Pd", "1c", 0.5, 0.5, 0], ["N", "1b", 0, 0, 0.5]], "relaxed_in": "r²SCAN", "starting_structure": "a calculated one from the Alexandria database"}, "values": {"log_moment_slope_with_log_volume": 0.75, "hydrostatic_bulk_modulus_GPa": 68.2}, "ground_state": {"method": "r²SCAN", "program": "dft", "energy_above_hull_meV_per_atom": 39, "magnetic_order": "antiferromagnetic"}, "notes_on_the_results": {"notes": ["With 2% less and more volume (steps of 0.02 in ln V), and the shape and atoms relaxed, in the same magnetic order, the pressure changes by +1.42 and −1.31 GPa, which is a bulk modulus of 68.2 GPa. Each 1% of volume changes a by 0.40% and c by 0.20%.", "The integral of the spin density's size, which is 0.39 μB per atom, changes by −1.52% when squeezed and by +1.50% when stretched, so d ln m/d ln V is 0.75.", "The remaining notes are on the crystal's structure and ground state.", "The ground state's bands, in r²SCAN, touch or overlap only slightly, and that functional can close a real gap."]}, "run_times": {"this_property": ["r²SCAN relaxation in a fixed cell, 6 runs (10 atoms, 504 k-points, spin-polarised, 1 step): 11 to 22 s each on 16 vCPUs (AMD EPYC), summing to 1.8 min."]}}